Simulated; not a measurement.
{"formula": "HfFeGa5", "space_group": "P4/mmm", "property": "magnetic ground state among collinear orders", "method": {"name": "r²SCAN", "program": "dft", "known_error": "On metals of V to Ni other than oxides and halides in our tests, it told rightly whether a magnet has a net moment or is an antiferromagnet in 82 of 96, made strong magnets' net moments 14% too large on average, and gave moments to 13 of 22 that have no magnetic order. Its competing phases and elements may have used any of our builds. Put on one zero, their energies agreed within 0.13 meV per atom in nine of ten, but about one magnetic run in fifty ended in another state."}, "notes": ["The moments are spins alone, and a site's is that within a sphere whose radius is about 0.4 of its atom's shortest bond.", "The values with spin–orbit coupling rest on a further run, with no atom moved and the spins started along c. All the others leave it out.", "r²SCAN puts the magnetic metals Cr, Fe and Co too low in energy beside many of their compounds, so one that has been made can seem unstable, most of all where that element is among its competing phases.", "Plain r²SCAN's moments in the antiferromagnetic metals that we tested were about right where the measured ones are large, but 1 to 2 μB too high where those are about 2 μB or less. Plain r²SCAN also gives moments, small or large, to many metals that have no magnetic order."], "caution": "Some of these results are doubtful; see the notes after them.", "structure": {"cell": {"a": 4.097, "c": 6.656}, "sites": [["Hf", "1a", 0, 0, 0], ["Fe", "1b", 0, 0, 0.5], ["Ga", "1c", 0.5, 0.5, 0], ["Ga", "4i", 0, 0.5, 0.3032]], "relaxed_in": "r²SCAN", "starting_structure": "a calculated one from the Alexandria database"}, "values": {"magnetic_order": "antiferromagnetic", "kind_of_order_is_decided_in_this_method": true, "net_moment_μB_per_formula_unit": 0.0, "site_moments_μB": {"Fe": [1.74, -1.74]}, "with_spin_orbit": {"sizes_of_spin_moments_μB": {"Fe": 1.73}}, "without_it_on_the_same_k_points": {"sizes_of_spin_moments_μB": {"Fe": 1.74}}}, "ground_state": {"method": "r²SCAN", "program": "dft", "energy_above_hull_meV_per_atom": 13}, "notes_on_the_results": {"notes": ["Spins are opposed in all of the Fe–Fe pairs at 4.10 Å and in none at 5.79 Å. The spins form alternating (111) layers, 2.7 Å apart.", "This is the lowest state found from six collinear starts. With the two compared states relaxed and with the full k-points, this state lies 110 meV per Fe below parallel spins.", "In the relaxed state with parallel spins, an ion's moment is under half of its size here, so that difference isn't a coupling of the spins."]}}